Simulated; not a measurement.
{"formula": "In2Te2Se", "space_group": "Cc", "property": "point defect", "of": {"defect": "interstitial Se"}, "method": {"name": "HSE06 supercell at one k-point, with the atoms held where r²SCAN+rVV10 left them after a search in PBEsol, and corrected for its size", "program": "VASP 6.6.1, with our DFT code for the band gap and the permittivities, and pydefect 0.10.1 for the correction", "known_error": "This sort of defect wasn't checked systematically, but donors' levels deeper than 0.1 eV were 0.3 eV from measured ones on average, and anion vacancies' 0.5 eV."}, "notes": ["Charges from +2 to −2 were calculated, in a supercell of 50 atoms whose images lie 12.2 Å apart. There, at one mean-value k-point, away from Γ, VASP relaxed 16 defect structures with PBEsol, and then, with r²SCAN+rVV10, the best at each charge that the defect held. A relaxation stops, often at its first step in the second functional, once it is predicted to gain under 4 meV more in the first or 8 meV in the second, and that gain is counted. One that runs out of steps may have up to 50 meV left. The size correction (after Kumagai and Oba) uses a static permittivity of 10.8 to 15.1 by axis.", "Only its likeliest places were calculated, so a lower one may have been missed. Only the nearest neighbours are listed, so longer bonds may be left out.", "The remaining notes are on the crystal's structure and ground state.", "The gap in r²SCAN+rVV10 is typically 20 to 30% too narrow, by our tests.", "With spin–orbit coupling a gap in r²SCAN+rVV10 is usually too narrow, so it needn't be nearer the real one than the gap without."], "caution": "Some of these results are doubtful; see the notes after them.", "structure": {"cell": {"a": 7.445, "b": 12.829, "c": 7.536, "beta": 109.44}, "sites": [["In", "4a", 0, 0.0895, 0], ["In", "4a", 0.046, 0.2575, 0.5094], ["Te", "4a", 0.1494, 0.2773, 0.9034], ["Te", "4a", 0.1939, 0.076, 0.3937], ["Se", "4a", 0.1397, 0.4185, 0.3629]], "relaxed_in": "r²SCAN+rVV10", "starting_structure": "a calculated one, made by putting other elements into a structure from the Materials Project or the Crystallography Open Database and relaxing it with the learned potential PET-OMat"}, "values": {"host_band_gap_eV": 1.69, "stable_charges": [2, 0], "further_charges_may_be_stable": true, "transition_levels": [{"charges": "+2/0", "above_valence_band_eV": 0.29, "below_conduction_band_eV": 1.4}]}, "ground_state": {"method": "r²SCAN+rVV10", "program": "our DFT code", "energy_above_hull_meV_per_atom": 11, "magnetic_order": "none"}, "notes_on_the_results": {"notes": ["VASP then ran HSE06 on five of the defect's structures and on the perfect cell, with the atoms held. Those are the states that were stable in r²SCAN or might become so, and the hybrid hasn't tested any other charge. The valence-band top is the perfect cell's highest level, moved by r²SCAN's step from its k-point to the true top, and the gap of 1.7 eV is HSE06's by our DFT code. These values leave out spin–orbit coupling, which narrows the ground state's gap by 0.17 eV.", "As the Fermi level rises through the gap, the defect's charge goes from +2 to 0. (+2/0) lies 0.29 eV above the valence-band top and 1.40 eV below the conduction-band bottom. It takes more than one electron at once, but there the charge +1 lies 0.04 eV higher, so near that a negative U isn't shown. No negative state was found to be stable in the gap (though the crossing (0/−2) lies only 0.15 eV inside the conduction band).", "Counting from the valence-band top, the study from r²SCAN+rVV10's energies, in the same gap, has (+2/+1) at 0.23 eV; (+1/0) at 0.28 eV.", "At a charge of 0, it has 1 Se at 2.36 Å and 1 In at 2.53 Å, and one In atom has moved 0.8 Å away from it. At a charge of +2, it has 2 Se at 2.58 to 2.63 Å and 1 Te at 2.75 Å.", "That near the valence-band top, and at so high a charge, (+2/0) may not lie in the gap at all, given the error of the correction for the cell's size. Not every starting structure settled in the search for a distortion that traps a hole at a charge of −2, so a lower state at a charge of −1 may have been missed."]}, "run_times": {"this_property": ["Our DFT code, r²SCAN single point, 2 runs (10 atoms): 18 s (3×3×3 k-mesh) and 29 s (5×5×5 k-mesh) on 4 vCPUs.", "Our DFT code, r²SCAN single point with band energies, 3 runs (10 atoms): from 8 s (3×3×3 k-mesh, bands at 5 k-points) to 52 s (3×3×3 k-mesh, bands at 76 k-points) on 4 vCPUs, summing to 79 s.", "Our DFT code, HSE06 single point with band energies (10 atoms, 60 k-points, bands at 3 k-points): 2.7 min on 32 vCPUs (Intel Xeon).", "Our DFT code, r²SCAN DFPT Γ-point phonons, permittivity and Born charges with their ground state (10 atoms, 84 k-points, 135-point k-mesh for the density and further k-points of its own for the field's response): 7.0 min on 4 vCPUs (AMD EPYC).", "pydefect, finite-size charge corrections, 19 runs: 2 to 3 s each on 4 vCPUs, summing to 47 s.", "Its runs, timed or not, include those on the perfect crystal, and the semilocal search for the defect's structures."]}}